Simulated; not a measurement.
{"formula": "ZnAtO3(OH)", "space_group": "Cc", "property": "electric field gradients and quadrupole couplings", "method": {"name": "r²SCAN", "program": "dft", "known_error": "In our tests on 74 crystals, 83 quadrupole couplings of various elements lay typically 10% from the measured ones, and within 25% four times in five, though small ones can be far off."}, "notes": ["The gradients are for atoms at rest. Vzz is the tensor's principal value of largest size. A coupling is the size of eQVzz/h, for the isotope's tabulated quadrupole moment Q (Stone, IAEA, INDC(NDS)-0833, 2021). A site's number counts its element's sites in the structure's order.", "Spin–orbit coupling is left out, which can move the gradients at and beside At. In our tests it moved some heavy elements' by next to nothing, and Bi's in Bi₂Se₃ by over half.", "We haven't compared a gradient at At with measurement, so the known error doesn't cover it.", "Our tests had no ²H. Where water or a CH₃, NH₃ or NH₄ group turns, a measured coupling is an average, and can be far smaller.", "The remaining notes are on the crystal's structure and ground state.", "Nearly all the compounds of At from which the hull is built are copies of like elements' compounds, so a missing competing phase is likelier than usual.", "Spin–orbit coupling, left out unless a result names it, is strong in At. In our r²SCAN tests it raised four astatides' formation energies by 0.2 eV per At atom, lowered KAtF₄'s by as much, and narrowed the astatides' gaps by up to 0.9 eV.", "The gap in r²SCAN is typically 20 to 30% too narrow, by our tests.", "With spin–orbit coupling a gap in r²SCAN is usually too narrow, so it needn't be nearer the real one than the gap without."], "caution": "Some of these results are doubtful; see the notes after them.", "values": {"sites": {"Zn": {"Vzz_1e21_V_per_m2": -5.47, "asymmetry": 0.85, "Vzz_axis": "at 13° to its shortest bond (to O)", "isotope": "67Zn", "quadrupole_coupling_size_MHz": 16.1, "highest_NQR_line_MHz": 4.37}, "At": {"Vzz_1e21_V_per_m2": -69.6, "asymmetry": 0.65}, "O1": {"Vzz_1e21_V_per_m2": 10.5, "asymmetry": 0.28, "isotope": "17O", "quadrupole_coupling_size_MHz": 6.49, "highest_NQR_line_MHz": 1.92}, "O2": {"Vzz_1e21_V_per_m2": 12.2, "asymmetry": 0.36, "isotope": "17O", "quadrupole_coupling_size_MHz": 7.52, "highest_NQR_line_MHz": 2.2}, "O3": {"Vzz_1e21_V_per_m2": 13.7, "asymmetry": 0.23, "isotope": "17O", "quadrupole_coupling_size_MHz": 8.46, "highest_NQR_line_MHz": 2.51}, "O4": {"Vzz_1e21_V_per_m2": -9.87, "asymmetry": 0.88, "isotope": "17O", "quadrupole_coupling_size_MHz": 6.11, "highest_NQR_line_MHz": 1.65}, "H": {"Vzz_1e21_V_per_m2": 4.04, "asymmetry": 0.02, "isotope": "2H", "quadrupole_coupling_size_MHz": 0.279, "highest_NQR_line_MHz": 0.211}}}, "structure": {"cell": {"a": 5.696, "b": 11.25, "c": 6.202, "beta": 88.32}, "sites": [["Zn", "4a", 0, 0.0157, 0], ["At", "4a", 0.2477, 0.2664, 0.7918], ["O", "4a", 0.2052, 0.0388, 0.7267], ["O", "4a", 0.2371, 0.4334, 0.8847], ["O", "4a", 0.4869, 0.2144, 0.1072], ["O", "4a", 0.4821, 0.3111, 0.5474], ["H", "4a", 0.3493, -0.0074, 0.7246]], "relaxed_in": "r²SCAN", "starting_structure": "a guess, made by putting other elements into another crystal's structure, with its cell estimated from like compounds, by learned potentials and a fit to DFT's volumes"}, "ground_state": {"method": "r²SCAN", "program": "dft", "energy_above_hull_meV_per_atom": 56, "magnetic_order": "none"}, "notes_on_the_results": {"notes": ["Where the asymmetry is near 1, Vzz's sign and axis say little.", "The remaining notes are on the crystal's structure and ground state.", "The crystal's relaxation moved far from the starting structure.", "Another structure of this formula, one built by analogy with a form of ZnHIO₄, in space group Ama2, lies 33 meV per atom below the crystal."]}, "run_times": {"this_property": ["r²SCAN single point with electric field gradients (14 atoms, 200 k-points): 59 s on 4 vCPUs (Intel Xeon)."]}}